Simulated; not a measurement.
{"formula": "KInP", "space_group": "C2/m", "property": "effective masses", "method": {"name": "r²SCAN+rVV10 without spin–orbit coupling or phonons, as the bare bands' conductivity masses, averaged over each edge's carriers at 300 K", "program": "The DFT code and BoltzTraP2 26.3.1", "known_error": "In our tests against HSE06 with spin–orbit coupling, r²SCAN's mean masses were 8% off for the electrons of 12 semiconductors and 13% off for the holes of nine, which were mostly too light."}, "notes": ["A carrier's mass is the harmonic mean over directions.", "The distance to the next band is the least at one k-point, among the states within 0.1 eV of the edge.", "Coordinates of k are in the reciprocal axes of the conventional cell."], "caution": "The crystal's structure or ground state is in some doubt; see the notes after the results.", "values": {"electron_mass_mₑ": 0.39, "electron_masses_by_direction_mₑ": {"along b": 0.22, "at 14° from a": 0.38, "at 14° from the normal to the ab plane": 1.5}, "electron_density_of_states_mass_mₑ": 0.97, "effective_density_of_conduction_states_at_300_K_per_cm3": 2.4e+19, "conduction_bottom_at": "near k = (0.04, 0, −0.34)", "distance_to_the_next_conduction_band_eV": 0.6, "hole_mass_mₑ": 0.99, "hole_masses_by_direction_mₑ": {"at 15° from a": 0.44, "along b": 2.6, "at 15° from the normal to the ab plane": 2.6}, "hole_density_of_states_mass_mₑ": 1.8, "effective_density_of_valence_states_at_300_K_per_cm3": 6e+19, "valence_top_at": "zone-boundary point k = (1, 0, 0)", "distance_to_the_next_valence_band_eV": 0.67}, "structure": {"cell": {"a": 10.912, "b": 4.2, "c": 7.631, "beta": 100.89}, "sites": [["K", "4i", 0.1196, 0, 0.3348], ["In", "4i", 0.3779, 0, 0.0508], ["P", "4i", 0.1825, 0, 0.777]], "relaxed_in": "r²SCAN+rVV10", "starting_structure": "a calculated one from the Alexandria database"}, "ground_state": {"method": "r²SCAN+rVV10", "program": "dft", "energy_above_hull_meV_per_atom": 0, "magnetic_order": "none"}, "notes_on_the_results": {"notes": ["The remaining notes are on the crystal's structure and ground state.", "At its size, the gap in r²SCAN+rVV10 is typically 20 to 40% too narrow, by our tests, and can be under half the real one."]}, "run_times": {"this_property": ["r²SCAN+rVV10 single point with band energies, 2 runs (6 atoms, 162 k-points): 13 s (bands at 88 k-points) and 13 s (bands at 2 k-points) on 4 vCPUs (Intel Xeon).", "r²SCAN+rVV10 single point with band energies, 4 runs (6 atoms, 162 k-points): from 4 s (bands at 282 k-points) to 8 s (bands at 246 k-points) on 16 vCPUs, summing to 21 s.", "BoltzTraP2, band interpolation and Boltzmann transport (6 atoms, 2 bands, 576 irreducible k-points): 5 s on 4 vCPUs (AMD EPYC).", "Together these used 7.7 vCPU-minutes."]}}